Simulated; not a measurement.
{"formula": "TlPH2Se2", "space_group": "C2/m", "property": "orbital make-up of the electronic states", "method": {"name": "r²SCAN+rVV10, with Löwdin's projections of the states", "program": "our DFT code", "known_error": "In our tests on 61 crystals, our DFT code and VASP agreed within 0.05 eV on a centre and 1 point on a share nine times in ten, but another choice of orbitals often changes a share by 10 to 60% of itself, and typically moves a centre by 0.1 eV, or by 0.3 for an early metal's d and 0.7 for a metal's p."}, "notes": ["Our DFT code projects the states on free atoms' orbitals, made orthogonal by Löwdin's method, and our own script averages over energy, so counts and shares are approximate.", "A shell's centre is the mean energy of the middle 80% of its filled states, over all its element's atoms, and its marks are the means around their 10% and 90% points. Its count includes its share of the bonds, so a formally empty shell has one too.", "The shares of the highest filled and the lowest empty state are means over any states that are degenerate with them. Those within 0.3 eV can differ, since a flatter band nearby can outweigh that state.", "The rest of the states lies in shells that aren't named, such as most elements' outer s, or in no orbital, as between the atoms.", "These states are calculated without spin–orbit coupling, which would split Se 4p and Tl 6p.", "The remaining notes are on the crystal's structure and ground state.", "The gap in r²SCAN+rVV10 is typically 20 to 30% too narrow, by our tests.", "With spin–orbit coupling a gap in r²SCAN+rVV10 is usually too narrow, so it needn't be nearer the real one than the gap without."], "caution": "The crystal's structure or ground state is in some doubt; see the notes after the results.", "values": {"filled_shells": {"Tl 6s": {"electrons_per_atom": 1.9, "centre_eV": -4.2, "lower_mark_eV": -5.8, "upper_mark_eV": -0.8}, "Tl 6p": {"electrons_per_atom": 0.9, "centre_eV": null, "lower_mark_eV": null, "upper_mark_eV": -0.7}, "P 3p": {"electrons_per_atom": 3.0, "centre_eV": null, "lower_mark_eV": null, "upper_mark_eV": -3.8}, "H 1s": {"electrons_per_atom": 0.9, "centre_eV": -5.99, "lower_mark_eV": -10.2, "upper_mark_eV": -1.1}, "Se 4p": {"electrons_per_atom": 4.5, "centre_eV": -1.78, "lower_mark_eV": -5.3, "upper_mark_eV": -0.4}}, "shares_within_0.3_eV_of_the_valence_band_top_percent": {"Se 4p": 81, "Tl 6s": 9, "H 1s": 5, "Tl 6p": 2, "P 3p": 1, "the rest": 2}, "shares_within_0.3_eV_of_the_conduction_band_bottom_percent": {"Tl 6p": 49, "Se 4p": 22, "P 3p": 6, "Tl 6s": 1, "H 1s": 1, "the rest": 21}, "shares_of_the_highest_filled_state_percent": {"Se 4p": 88, "Tl 6s": 4, "H 1s": 4, "Tl 6p": 2, "the rest": 2}, "shares_of_the_lowest_empty_state_percent": {"Tl 6p": 45, "Se 4p": 26, "P 3p": 5, "Tl 6s": 1, "H 1s": 1, "the rest": 22}}, "structure": {"cell": {"a": 11.242, "b": 7.84, "c": 7.156, "beta": 125.91}, "sites": [["Tl", "4g", 0, 0.2567, 0], ["P", "4i", 0.3233, 0, 0.4279], ["H", "8j", 0.0815, 0.3601, 0.4547], ["Se", "4i", 0.158, 0, 0.4907], ["Se", "4i", 0.2524, 0, 0.0749]], "relaxed_in": "r²SCAN+rVV10", "starting_structure": "a calculated one, made by putting other elements into a structure from the Materials Project or the Crystallography Open Database and relaxing it with the learned potential PET-OMat"}, "ground_state": {"method": "r²SCAN+rVV10", "program": "our DFT code", "energy_above_hull_meV_per_atom": 14, "magnetic_order": "none"}, "notes_on_the_results": {"notes": ["Part of Tl 6p lies far down, among the s bands, which pull its lower mark down to −12.9 eV, and can pull its centre too, which comes out at −3.23 eV, so neither is given as a value.", "Part of P 3p lies far down, among the s bands, which pull its lower mark down to −11.8 eV, and can pull its centre too, which comes out at −6.05 eV, so neither is given as a value.", "Energies are from the valence-band top, and states are counted down to −12 eV, or −17 for Tl 6s, Tl 6p, P 3p and Se 4p. A shell may have gaps between its marks, so its centre is a mean and needn't be a level. Weight in a distant band can pull a mark far out, and the centre too.", "The remaining notes are on the crystal's structure and ground state.", "The crystal's relaxation moved far from the starting structure."]}, "run_times": {"this_property": ["Our DFT code, r²SCAN+rVV10 single point with density of states (12 atoms, 5×5×5 k-mesh, 11×11×11 k-mesh for the density of states): 31 s on 16 vCPUs (Intel Xeon)."]}}